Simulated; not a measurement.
{"formula": "MnGeP2", "space_group": "I-42d", "property": "the paramagnet's gap, local moments and mass enhancement, from its d electrons' repulsion", "method": {"name": "DFT+DMFT, starting from the crystal as relaxed in r²SCAN", "program": "w2dynamics 1.1.5; Quantum ESPRESSO 7.5; TRIQS 4.0.2", "settings": {"double_counting": "following", "kelvin": 600, "anion_u": true}, "run_in": "r²SCAN+DMFT at 600 K", "by_quantity": ["band gap: r²SCAN+DMFT at 600 K, paramagnetic"], "in_general": "Dynamical mean-field theory solves open d shells' density–density repulsion by quantum Monte Carlo, without magnetic order, spin–orbit coupling or correlations between atoms. It starts from DFT, with a fixed U lowering anions' p levels. U is from linear response (±0.5 eV), and J 70% of the atom's. Gaps are mostly within 1 eV of measurement (Fe₂O₃'s is nearly doubled), γ within about threefold. Some Mott insulators stay metallic. Its bands are r²SCAN's, or PBEsol's if that loop fails, lets a d count run away or loses a high spin. In our tests, whose pseudopotentials kept their model core charges, its gaps on r²SCAN's and PBEsol's bands differed by up to about 0.8 eV, either way. On r²SCAN's bands with those pseudopotentials, over a third of the high-spin oxides of Mn, Fe and Co didn't settle, and so got no values. On PBEsol's, the fluoride MnF₂'s gap is 2 to 4 eV too narrow. Quantum ESPRESSO gives the bands and U. TRIQS gives the orbitals and lattice sums, and w2dynamics the Monte Carlo, which TRIQS repeats. Our own scripts run the loop, fit the self-energy, and derive gaps, masses and γ.", "caveats": ["A broad band may give none, though it holds many states. The gap is found from a self-energy that is continued from imaginary frequencies, so gaps that differ by under about 0.4 eV may differ only by noise.", "Hund's coupling, the double counting and the use of a U on anions were chosen here to suit measured gaps, masses and heat capacities, perhaps including this crystal's."]}, "values": {"paramagnet's_state_by_DMFT_(insulator_semimetal_bad_metal_damped_metal_or_Fermi_liquid)": "insulator", "paramagnet's_gap_by_DMFT_in_eV": 0.9, "magnetic_ions'_share_of_the_states_at_the_poorer_edge_of_the_gap_by_DMFT_taken_as_0_if_there_is_no_gap_or_a_wide_band_sets_it_in_%": 28, "mass_enhancement_by_DMFT": null, "electronic_heat_capacity_coefficient_γ_by_DMFT_per_formula_unit_in_mJ/(mol_K²)": null, "paramagnet's_largest_lasting_local_moment_along_one_axis_by_DMFT_in_μB": 4.6, "largest_instantaneous_local_moment_along_one_axis_by_DMFT_in_μB": 4.62}, "structure": {"cell": {"a": 5.578, "c": 10.585}, "sites": [["Mn", "4a", 0, 0, 0], ["Ge", "4b", 0, 0, 0.5], ["P", "8d", 0.2631, 0.25, 0.125]], "relaxed_in": "r²SCAN", "starting_structure": "a calculated one from the Alexandria database"}, "notes_on_the_results": {"notes": ["DFT+DMFT of the paramagnet at 600 K, by w2dynamics and TRIQS on Quantum ESPRESSO's r²SCAN bands without spin (with a GGA's pseudopotentials, remade without their model core charges). The p levels are lowered by a fixed U, from linear response in other compounds: 2 eV on P. The d shells have U from linear response in PBEsol and J at 70% of the free atom's: 5.7 and 0.76 eV for Mn.", "The paramagnet is an insulator, with a gap of 0.9 eV, where the bands have none. In their nearest 0.5 eV, the main bodies of states are 28% Mn d on the filled side and 36% Mn d on the empty one. They begin 0.2 eV further apart than the gap's edges, so the few states that set it may be of another kind.", "Mn's d shell holds 5.15 electrons with its share of the bonds (5.86 in the bands), and that number fluctuates by ±0.55. Electrons in each orbital, lowest level first (x lies along a, and z at right angles to a and b): e (dz²) 0.99; e (dx²−y²) 1.00; t₂ (dxz and dyz) 1.04 × 2; t₂ (dxy) 1.06.", "Mn's moment is 4.62 μB at any instant, as a root mean square along one axis, and 4.57 μB of that lasts rather than being screened. Its d states peak at about −3.1 and +2.3 eV from the middle of the gap. Peaks that lie over 1 eV away are rough, and may merge. A broad band may give none, though it holds many states. The gap is found from a self-energy that is continued from imaginary frequencies, so gaps that differ by under about 0.4 eV may differ only by noise."], "on_the_method": {"caveats": ["In their nearest 0.5 eV, the main bodies of states are 28% Mn d on the filled side and 36% Mn d on the empty one. They begin 0.2 eV further apart than the gap's edges, so the few states that set it may be of another kind."]}}, "run_times": {"this_calculation": ["Quantum ESPRESSO, DFPT@PBEsol linear-response Hubbard U with its ground state (8 atoms, 1 perturbed atom, coarse k- and q-meshes): 7.8 min on 16 vCPUs (AMD EPYC)."]}}